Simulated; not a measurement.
{"formula": "Sc2PtAl3", "space_group": "P6_3/mmc", "property": "electric field gradients and quadrupole couplings", "method": {"name": "r²SCAN", "program": "dft", "known_error": "These runs use the DFT code's usual PAW data, as the ground state did."}, "notes": ["The gradients are for atoms at rest. Vzz is the tensor's principal value of largest size. A coupling is the size of eQVzz/h, for the isotope's tabulated quadrupole moment Q (Stone, IAEA, INDC(NDS)-0833, 2021).", "Spin–orbit coupling is left out, which can move the gradients at and beside Pt. In our tests it moved some heavy elements' by next to nothing, and Bi's in Bi₂Se₃ by over half.", "We haven't compared a gradient at Pt with measurement, so the known error doesn't cover it.", "The gradients are those of the magnetic state, whose order, uneven filling of the orbitals or slight distortion can give a site a gradient or an asymmetry that the structure's symmetry forbids. Where it makes a site's atoms differ, the largest is given. An NQR line leaves out the hyperfine field of that order, which would split it."], "caution": "Some of these results are doubtful; see the notes after them.", "values": {"sites": {"Sc": {"Vzz_1e21_V_per_m2": -0.54, "asymmetry": 0.0, "isotope": "45Sc", "quadrupole_coupling_size_MHz": 2.88, "highest_NQR_line_MHz": 0.618}, "Pt": {"Vzz_1e21_V_per_m2": 2.7, "asymmetry": 0.0, "Vzz_axis": "along c"}, "Al": {"Vzz_1e21_V_per_m2": -0.96, "asymmetry": 0.44, "isotope": "27Al", "quadrupole_coupling_size_MHz": 3.39, "highest_NQR_line_MHz": 0.981}}}, "structure": {"cell": {"a": 5.326, "c": 8.437}, "sites": [["Sc", "4f", "1/3", "2/3", 0.0634], ["Pt", "2a", 0, 0, 0], ["Al", "6h", 0.8314, 0.6628, 0.25]], "relaxed_in": "r²SCAN", "starting_structure": "a calculated one from the Open Quantum Materials Database"}, "ground_state": {"method": "r²SCAN", "program": "dft", "energy_above_hull_meV_per_atom": 0, "magnetic_order": "ferromagnetic"}, "notes_on_the_results": {"notes": ["By Löwdin's projections in the DFT code, Pt's d orbitals hold 8.98 electrons, and dxy + dx²−y² − (dxz + dyz)/2 − dz² is +0.05, with z along the axis of Vzz. These counts move charge from anions to cations, so they compare only between sites with like neighbours, and to about 0.03 electron. A positive imbalance makes Vzz more positive, but uneven p orbitals, which aren't counted, often outweigh it.", "The gradient at Pt is what is left of large parts that cancel.", "At Sc and Al, a coarser mesh of k-points may change the gradient by up to a quarter, or by 0.04 × 10²¹ V/m² where it is small.", "The remaining notes are on the crystal's structure and ground state.", "DFT often gives a metal weak moments that the real one lacks, so this one's may not be real."]}, "run_times": {"this_property": ["r²SCAN single point with electric field gradients (12 atoms, 1,152 k-points, spin-polarised): 2.6 min on 4 vCPUs (Intel Xeon).", "r²SCAN single point with electric field gradients on a coarser k-mesh as a check (12 atoms, 600 k-points, spin-polarised): 72 s on 4 vCPUs (Intel Xeon).", "r²SCAN single point (12 atoms, 864 k-points, spin-polarised): 27 s on 16 vCPUs (AMD EPYC).", "Together these used 23 vCPU-minutes."]}}